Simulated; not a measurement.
{"series": "Li on In's site in different crystals", "what_changes": "the host, in order of its band gap", "about": "These values are gathered from the members' own records, and the series may have further members that aren't given here. A pair of members is compared in the methods that have both. The methods disagree on it if two put it in opposite orders, each by more than any stated margin, and it's otherwise too close to tell if one is within that margin. Signs are counted likewise. A percentage is null where the mean size is within the margin. Agreement between methods doesn't show that they're right.", "quantities": [{"quantity": "the donor level, at which it stops being positive, in eV below the conduction-band bottom", "methods_and_checks": ["Each member is one guest atom in a supercell at one k-point, corrected for the cell's size, and usually by a larger cell in r²SCAN, which in narrow gaps has four. With VASP its structures were searched for in PBEsol and relaxed in r²SCAN, with rVV10 where that is named. The hybrids HSE06 and DD-RSH-CAM, in our DFT code, start mainly from those and from each other's, and r²SCAN's levels are set against HSE06's band edges, so the three aren't independent. Spin–orbit coupling is left out. Where an element has several sites, members may be on different ones. A value that isn't settled is left out, and the members' own records have further doubts. On 104 measured levels r²SCAN was 14% of the gap off on average, which passed our mark. It missed on 3d metals on a site and in Ge. On 105 measured levels HSE06 was 13% of the gap off on average, which passed our mark. It missed on 3d metals on a site, on interstitials and in Ge. On 98 measured levels DD-RSH-CAM was 16% of the gap off on average, which passed our mark. It missed on 3d metals on a site, on interstitials, in Ge, on single acceptors, on interstitial hydrogen and on 3d metals. The tests of the method as it's run here weren't blind: the calculation, and our rules for which values count, were refined after results on those cases had been seen, though nothing was fitted to them. In earlier blind tests against measurement, all three passed our mark on hydrogen and missed it on single donors, and r²SCAN passed it on 3d metals and missed it on single acceptors. A level in the gap is never negative, so the tally of signs says nothing here."], "members": [{"member": "InN (P6_3mc)", "note": "A hydrogen-like model gives it in each method.", "r²SCAN": 0.01, "HSE06": 0.0, "DD-RSH-CAM": 0.0}, {"member": "InSb (F-43m)", "note": "None is counted, though there may be one, in each method."}, {"member": "InAs (F-43m)", "note": "None is counted, though there may be one, in each method."}, {"member": "In3AlAs4 (P-43m)", "note": "None was found in each method."}, {"member": "InP (F-43m)", "note": "None is counted, though there may be one, in each method."}, {"member": "In2O3 (Ia-3)", "note": "None is counted, though there may be one, in r²SCAN. It isn't settled in HSE06 and DD-RSH-CAM."}, {"member": "InAl3As4 (P-43m)", "note": "None was found in HSE06 and DD-RSH-CAM. None is counted, though there may be one, in r²SCAN. It has no larger supercell."}, {"member": "InAlP2 (P-4m2)", "note": "None is counted, though there may be one, in HSE06 and DD-RSH-CAM. It isn't settled in r²SCAN."}, {"member": "InAl3P4 (P-43m)", "note": "None was found in HSE06. None is counted, though there may be one, in r²SCAN and DD-RSH-CAM."}, {"member": "InAl7N8 (Cm)", "note": "It isn't settled in r²SCAN. In HSE06 and DD-RSH-CAM a state came from a start with a further trapped hole, which r²SCAN wasn't given.", "HSE06": 4.02, "DD-RSH-CAM": 4.12}], "agreement": {"margin": 0.05, "all methods": {"on_each_member's_sign": {"agree": 1, "disagree": 0, "too_close_to_tell": 1}, "on_each_pair's_order": {"agree": 1, "disagree": 0}}, "DD-RSH-CAM against HSE06": {"on_each_member's_sign": {"agree": 1, "disagree": 0, "too_close_to_tell": 1}, "on_each_pair's_order": {"agree": 1, "disagree": 0}, "mean_difference": 0.05, "mean_absolute_difference_as_percent_of_the_mean_size": 2.5, "mean_absolute_difference_in_changes_between_members_as_percent_of_their_mean_size": 2.5}}}, {"quantity": "the acceptor level, at which it turns negative, in eV above the valence-band top", "methods_and_checks": ["Each member is one guest atom in a supercell at one k-point, corrected for the cell's size, and usually by a larger cell in r²SCAN, which in narrow gaps has four. With VASP its structures were searched for in PBEsol and relaxed in r²SCAN, with rVV10 where that is named. The hybrids HSE06 and DD-RSH-CAM, in our DFT code, start mainly from those and from each other's, and r²SCAN's levels are set against HSE06's band edges, so the three aren't independent. Spin–orbit coupling is left out. Where an element has several sites, members may be on different ones. A value that isn't settled is left out, and the members' own records have further doubts. On 104 measured levels r²SCAN was 14% of the gap off on average, which passed our mark. It missed on 3d metals on a site and in Ge. On 105 measured levels HSE06 was 13% of the gap off on average, which passed our mark. It missed on 3d metals on a site, on interstitials and in Ge. On 98 measured levels DD-RSH-CAM was 16% of the gap off on average, which passed our mark. It missed on 3d metals on a site, on interstitials, in Ge, on single acceptors, on interstitial hydrogen and on 3d metals. The tests of the method as it's run here weren't blind: the calculation, and our rules for which values count, were refined after results on those cases had been seen, though nothing was fitted to them. In earlier blind tests against measurement, all three passed our mark on hydrogen and missed it on single donors, and r²SCAN passed it on 3d metals and missed it on single acceptors. A level in the gap is never negative, so the tally of signs says nothing here."], "members": [{"member": "InN (P6_3mc)", "note": "None was found in each method."}, {"member": "InSb (F-43m)", "note": "A hydrogen-like model gives it in each method.", "r²SCAN+rVV10": 0.02, "HSE06": 0.02, "DD-RSH-CAM": 0.02}, {"member": "InAs (F-43m)", "note": "A hydrogen-like model gives it in each method.", "r²SCAN+rVV10": 0.02, "HSE06": 0.02, "DD-RSH-CAM": 0.02}, {"member": "In3AlAs4 (P-43m)", "note": "It is probably shallower than is given in r²SCAN+rVV10. A spread carrier makes it less sure in HSE06 and DD-RSH-CAM.", "r²SCAN+rVV10": 0.04, "HSE06": 0.22, "DD-RSH-CAM": 0.25}, {"member": "InP (F-43m)", "note": "A hydrogen-like model gives it in r²SCAN+rVV10. It isn't settled in HSE06 and DD-RSH-CAM.", "r²SCAN+rVV10": 0.04}, {"member": "In2O3 (Ia-3)", "note": "It is (0/−2) in HSE06. It rests on a trapped carrier's orbital in r²SCAN.", "r²SCAN": 1.64, "HSE06": 1.71, "DD-RSH-CAM": 2.47}, {"member": "InAl3As4 (P-43m)", "note": "A spread carrier makes it less sure in HSE06 and DD-RSH-CAM. It isn't settled in r²SCAN. It has no larger supercell.", "HSE06": 0.25, "DD-RSH-CAM": 0.33}, {"member": "InAlP2 (P-4m2)", "note": "A spread carrier makes it less sure in HSE06 and DD-RSH-CAM. It isn't settled in r²SCAN.", "HSE06": 0.27, "DD-RSH-CAM": 0.38}, {"member": "InAl3P4 (P-43m)", "note": "It isn't settled in r²SCAN.", "HSE06": 0.45, "DD-RSH-CAM": 0.56}, {"member": "InAl7N8 (Cm)", "note": "It isn't settled in r²SCAN. In HSE06 and DD-RSH-CAM a state came from a start with a further trapped hole, which r²SCAN wasn't given.", "HSE06": 1.12, "DD-RSH-CAM": 1.77}], "agreement": {"margin": 0.05, "all methods": {"on_each_member's_sign": {"agree": 5, "disagree": 0, "too_close_to_tell": 3}, "on_each_pair's_order": {"agree": 22, "disagree": 0, "too_close_to_tell": 6}}, "DD-RSH-CAM against HSE06": {"on_each_member's_sign": {"agree": 6, "disagree": 0, "too_close_to_tell": 2}, "on_each_pair's_order": {"agree": 24, "disagree": 0, "too_close_to_tell": 4}, "mean_difference": 0.218, "mean_absolute_difference_as_percent_of_the_mean_size": 42.9, "mean_absolute_difference_in_changes_between_members_as_percent_of_their_mean_size": 49.0}, "r²SCAN+rVV10 against HSE06": {"on_each_member's_sign": {"agree": 0, "disagree": 0, "too_close_to_tell": 3}, "on_each_pair's_order": {"agree": 0, "disagree": 0, "too_close_to_tell": 3}, "mean_difference": -0.06, "mean_absolute_difference_as_percent_of_the_mean_size": 69.2, "mean_absolute_difference_in_changes_between_members_as_percent_of_their_mean_size": 90.0}}}, {"quantity": "formation energy from the elements at 0 K, with the Fermi level in mid-gap, in eV", "methods_and_checks": ["The guest comes from its element at 0 K, and any atom that it replaces returns to its own, so no compound limits their chemical potentials. The Fermi level is in the middle of HSE06's gap, and each method has its own lowest charge there. The elements have r²SCAN's structures and magnetic orders in each method, but for weak moments and moves worth under 0.05 eV, and any change that r²SCAN found in a larger supercell is added in each. Unless it's noted otherwise, the r²SCAN and rev-vdW-DF2 values are VASP's, shifted by our DFT code's difference from it on single points in r²SCAN. The HSE06 value comes from the same code and supercells as its levels, with no dispersion forces. The rev-vdW-DF2 value comes from single points in VASP on r²SCAN's structures and spins, at each charge within 0.5 eV of the lowest in r²SCAN. HSE06's and rev-vdW-DF2's formation energies haven't been checked against measurements."], "members": [{"member": "InN (P6_3mc)", "r²SCAN": 1.89, "HSE06": 1.77, "rev-vdW-DF2": 1.28}, {"member": "InSb (F-43m)", "r²SCAN+rVV10": 0.87, "HSE06": 0.86, "rev-vdW-DF2": 0.48}, {"member": "InAs (F-43m)", "r²SCAN+rVV10": 1.34, "HSE06": 1.45, "rev-vdW-DF2": 0.92}, {"member": "In3AlAs4 (P-43m)", "r²SCAN+rVV10": 1.07, "HSE06": 1.15, "rev-vdW-DF2": 0.67}, {"member": "InP (F-43m)", "r²SCAN+rVV10": 1.22, "HSE06": 1.27, "rev-vdW-DF2": 0.7}, {"member": "In2O3 (Ia-3)", "r²SCAN": 3.65, "rev-vdW-DF2": 2.95}, {"member": "ZnInGaO4 (R3m)", "note": "In DD-RSH-CAM a state came from a start with a further trapped hole, which r²SCAN wasn't given.", "r²SCAN": 3.45, "rev-vdW-DF2": 2.96}, {"member": "InAl3As4 (P-43m)", "note": "It has no larger supercell.", "r²SCAN": 0.69, "HSE06": 0.71, "rev-vdW-DF2": 0.29}, {"member": "InAlP2 (P-4m2)", "r²SCAN": 0.85, "HSE06": 0.86, "rev-vdW-DF2": 0.39}, {"member": "InAl3P4 (P-43m)", "r²SCAN": 1.28, "HSE06": 1.27, "rev-vdW-DF2": 0.82}, {"member": "InAl7N8 (Cm)", "note": "In HSE06 and DD-RSH-CAM a state came from a start with a further trapped hole, which r²SCAN wasn't given.", "r²SCAN": 1.14, "HSE06": 1.02, "rev-vdW-DF2": 0.71}], "agreement": {"margin": 0.1, "all methods": {"on_each_member's_sign": {"agree": 11, "disagree": 0}, "on_each_pair's_order": {"agree": 39, "disagree": 0, "too_close_to_tell": 8}}, "HSE06 against rev-vdW-DF2": {"on_each_member's_sign": {"agree": 9, "disagree": 0}, "on_each_pair's_order": {"agree": 29, "disagree": 0, "too_close_to_tell": 7}, "mean_difference": 0.456, "mean_absolute_difference_as_percent_of_the_mean_size": 65.5, "mean_absolute_difference_in_changes_between_members_as_percent_of_their_mean_size": 26.5}, "r²SCAN against rev-vdW-DF2": {"on_each_member's_sign": {"agree": 7, "disagree": 0}, "on_each_pair's_order": {"agree": 19, "disagree": 0, "too_close_to_tell": 2}, "mean_difference": 0.507, "mean_absolute_difference_as_percent_of_the_mean_size": 37.8, "mean_absolute_difference_in_changes_between_members_as_percent_of_their_mean_size": 9.4}, "r²SCAN+rVV10 against rev-vdW-DF2": {"on_each_member's_sign": {"agree": 4, "disagree": 0}, "on_each_pair's_order": {"agree": 5, "disagree": 0, "too_close_to_tell": 1}, "mean_difference": 0.432, "mean_absolute_difference_as_percent_of_the_mean_size": 62.5, "mean_absolute_difference_in_changes_between_members_as_percent_of_their_mean_size": 30.4}}}]}